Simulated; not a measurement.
{"formula": "C6H12MgO14P2", "space_group": "P-1", "property": "Bader charges", "method": {"name": "r²SCAN+rVV10, with Bader's analysis of the density", "program": "our DFT code", "known_error": "In our tests on over 100 crystals, our DFT code's and VASP's mean charges of an element differed by 0.01 e in the median, and by about 0.3 e at most, in perchlorates, where our DFT code's match a calculation with all the electrons."}, "notes": ["Sites are numbered by element in the order of the structure's list, and are given only where an element's atoms differ by 0.05 e or more.", "A Bader charge is not an oxidation state: in a salt it's usually smaller, and in an alloy it also counts how the atoms share the space.", "Our own script averages the atoms' charges, and gives any maximum of the density on a bond between two like atoms of a non-metal or metalloid to those atoms.", "The remaining notes are on the crystal's structure and ground state.", "The gap in r²SCAN+rVV10 is typically 20 to 30% too narrow, by our tests."], "values": {"mean_charges_e": {"Mg": 1.79, "H": 0.47, "C": 0.72, "P": 3.87, "O": -1.4}, "charges_of_unlike_sites_e": {"H1": 0.14, "H2": 0.63, "H3": 0.08, "H4": 0.67, "H5": 0.67, "H6": 0.65, "C1": 0.45, "C2": 0.03, "C3": 1.69, "O1": -1.39, "O2": -1.59, "O3": -1.57, "O4": -1.29, "O5": -1.22, "O6": -1.25, "O7": -1.47}, "mean_basin_volumes_Å3": {"Mg": 4.6, "H": 2.8, "C": 8.6, "P": 2.8, "O": 15.6}}, "structure": {"cell": {"a": 5.046, "b": 5.302, "c": 11.8, "alpha": 87.04, "beta": 88.69, "gamma": 86.47}, "sites": [["Mg", "1a", 0, 0, 0], ["H", "2i", 0.0604, 0.9954, 0.4005], ["H", "2i", 0.2127, 0.1545, 0.7996], ["H", "2i", 0.3022, 0.0626, 0.2839], ["H", "2i", 0.3783, 0.7563, 0.8361], ["H", "2i", 0.4515, 0.3053, 0.5551], ["H", "2i", 0.4408, 0.1263, 0.8883], ["C", "2i", -0.0195, 0.6417, 0.6744], ["C", "2i", 0.1358, 0.1261, 0.3364], ["C", "2i", 0.209, 0.5689, 0.5989], ["P", "2i", 0.2663, 0.4928, 0.1354], ["O", "2i", 0.0879, 0.5482, 0.2494], ["O", "2i", 0.1576, 0.2845, 0.0755], ["O", "2i", 0.2747, 0.7527, 0.0784], ["O", "2i", 0.2794, 0.0471, 0.8632], ["O", "2i", 0.2979, 0.3313, 0.6106], ["O", "2i", 0.3009, 0.7243, 0.5302], ["O", "2i", 0.4486, 0.5823, 0.8188]], "relaxed_in": "r²SCAN+rVV10", "starting_structure": "a measured one from the Crystallography Open Database"}, "ground_state": {"method": "r²SCAN+rVV10", "program": "our DFT code", "energy_above_hull_meV_per_atom": 132, "magnetic_order": "none"}, "notes_on_the_results": {"notes": ["The remaining notes are on the crystal's structure and ground state.", "Its volume ends 6% smaller than in the measured structure from which it began. The calculation leaves out thermal and zero-point expansion."]}, "run_times": {"this_property": ["Our DFT code, r²SCAN+rVV10 single point with Bader charges (35 atoms, 128 k-points): 27 s on 16 vCPUs (AMD EPYC)."]}}